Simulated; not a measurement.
{"formula": "Li2ScNpCl8", "space_group": "P2/m", "property": "relaxed structure and formation energy", "method": {"name": "r²SCAN+rVV10", "program": "dft", "known_error": "On compounds of Pa to Cm in our tests, with or without rVV10, it missed over 50 measured formation enthalpies by 0.07 to 0.08 eV per atom and 147 volumes by 2.2% on average."}, "notes": ["A learned potential took the relaxation's first steps, and DFT finished it. No distortion of lower symmetry was looked for, except any that an order of spins or orbitals brings, so the crystal may be unstable against one.", "The values with spin–orbit coupling rest on a further run, with no atom moved and the spins started along c. All the others leave it out. With Pa to Cm we haven't tested the coupling's effect on the formation energy against measurement, and it can differ much between functionals and between programs.", "The hull is built from a list of measured and predicted phases of these elements, in the same method. Most of those were relaxed by a learned potential and then loosely by DFT, which in a few left the potential's cell as it was.", "In our tests the cohesive energies of 22 transition metals missed by 0.4 eV per atom on average, and a compound carries its elements' errors in proportion.", "In our tests the cohesive energies of Th to Cm missed by up to 1 eV per atom.", "A label such as Cl1 counts that element's sites, in the structure's order.", "Our list of phases has no other structure of this formula, so none was compared.", "A partly filled 5f shell has several states in r²SCAN, and a calculation can end in one that is up to 0.1 eV per atom above the lowest, with another gap and another ranking of the magnetic orders.", "The moments on neptunium are the spins alone, without the orbital moment, which opposes the spin and is usually as large or larger. The real moments on neptunium, and their order, may be quite different, or they may vanish.", "Neptunium has no stable isotope, so this crystal is radioactive.", "With spin–orbit coupling a gap in r²SCAN+rVV10 is usually too narrow, so it needn't be nearer the real one than the gap without.", "r²SCAN+rVV10 can choose the wrong magnetic order, or give one to a crystal that really has none."], "caution": "Some of these results are doubtful; see the notes after them.", "structure": {"cell": {"a": 5.922, "b": 7.833, "c": 6.178, "beta": 91.76}, "sites": [["Li", "2i", 0, 0.2402, 0], ["Sc", "1g", 0.5, 0, 0.5], ["Np", "1h", 0.5, 0.5, 0.5], ["Cl", "2m", 0.2386, 0, 0.1805], ["Cl", "2n", 0.2208, 0.5, 0.1504], ["Cl", "4o", 0.2653, 0.2286, 0.6672]], "relaxed_in": "r²SCAN+rVV10", "before_relaxation": {"source": "a calculated one from the Alexandria database", "space_group": "P2/m", "cell": {"a": 6.258, "b": 7.813, "c": 6.374, "beta": 95.39}, "sites": [["Li", "2i", 0, 0.2391, 0], ["Sc", "1g", 0.5, 0, 0.5], ["Np", "1h", 0.5, 0.5, 0.5], ["Cl", "2m", 0.2147, 0, 0.1964], ["Cl", "2n", 0.1997, 0.5, 0.1733], ["Cl", "4o", 0.2986, 0.2312, 0.6771]]}}, "values": {"formation_energy_eV_per_atom": -2.318, "energy_above_hull_meV_per_atom": 72, "cohesive_energy_eV_per_atom": 4.22, "band_gap_eV": 1.28, "gap_is_direct": true, "least_direct_gap_eV": 1.28, "density_g_per_cm3": 3.36, "volume_Å3_per_atom": 23.87, "magnetic_order": "ferromagnetic", "kind_of_order_is_decided_in_this_method": false, "net_moment_μB_per_formula_unit": 4.0, "formation_energy_with_spin_orbit_eV_per_atom": -2.298, "band_gap_with_spin_orbit_eV": 1.02, "dimensions_of_bonding": 3, "is_polar": false, "nearest_neighbours_Å": {"Sc–Cl": 2.47, "Li–Cl": 2.58, "Np–Cl": 2.68}, "neighbours": {"Li": "6 Cl (4 at 2.58 and 2 at 2.63 Å) [LiCl₆ octahedron, angles 76 to 99°]", "Sc": "6 Cl (2 at 2.47 and 4 at 2.51 Å) [ScCl₆ octahedron]", "Np": "6 Cl (2 at 2.68 and 4 at 2.76 Å) [NpCl₆ octahedron, angles 79 to 101°]", "Cl1": "1 Sc at 2.47 Å and 2 Li at 2.58 Å", "Cl2": "2 Li at 2.58 Å and 1 Np at 2.68 Å", "Cl3": "1 Sc at 2.51 Å, 1 Li at 2.63 Å and 1 Np at 2.76 Å"}, "shortest_distances_of_other_pairs_Å": {"Li–Li": 3.76, "Sc–Np": 3.92}, "lowest_mixture_of_other_formulas": [{"formula": "LiCl", "space_group": "Fm-3m", "share_of_atoms": 0.333, "formation_energy_eV_per_atom": -2.126, "structure_is_from": "the Materials Project"}, {"formula": "NpCl3", "space_group": "P6_3/m", "share_of_atoms": 0.333, "formation_energy_eV_per_atom": -2.533, "structure_is_from": "the Materials Project"}, {"formula": "ScCl3", "space_group": "R-3", "share_of_atoms": 0.333, "formation_energy_eV_per_atom": -2.51, "structure_is_from": "the Materials Project"}], "energy_above_that_mixture_meV_per_atom": 72}, "notes_on_the_results": {"notes": ["Another state ties with parallel spins, which are shown by convention.", "Through its 6 Cl, Li shares edges with 2 Li, and corners with 4 Sc and 4 Np. Through its 6 Cl, Sc shares edges with 2 Np, and corners with 8 Li. Through its 6 Cl, Np shares edges with 2 Sc, and corners with 8 Li.", "The formation energy is relative to bcc Li, hcp Sc (ferromagnetic in r²SCAN+rVV10, unlike the real metal; the moments lower that metal by about 40 meV per Sc atom), α-Np and Cl₂ molecules.", "The magnetic order is undecided, since the lowest states are too close to rank with confidence.", "The gap depends on the order: in r²SCAN+rVV10 and on the same k-points, another state, with opposed spins and no net moment, has a gap that is 0.16 eV wider.", "The band gap is direct, at Γ. Both edges of the gap belong to the majority spin. The valence bands are as high at the zone-boundary point k = (0, 0.5, 0), to within 0.01 eV. r²SCAN puts the filled 5f levels of neptunium too high and the empty ones too low, so the real gap may be much wider than r²SCAN's, as it was by 1.5 to 2 eV in our tests of three dioxides. Here k is in the reciprocal axes of the conventional cell.", "A run with spin–orbit coupling can settle in several states, so it was started both afresh and from the saved density of a run without the coupling. The start from the density gives the values with the coupling, since it ended 51 meV per Np atom below the fresh start, which had a gap of 1.09 eV. These starts can't rule out a still lower state. Each run that read the density was on the DFT code, and its time includes a repeat of the run that saved it."]}, "run_times": {"relaxation_and_ground_state": ["The learned potential PET-OMat, first guess at the structure, which DFT may not use (12 atoms): 11 s on 4 vCPUs (Intel Xeon).", "r²SCAN+rVV10 single point, 5 runs (12 atoms, spin-polarised): from 13 s (24 k-points, light settings) to 29 s (36 k-points) on 4 vCPUs (AMD EPYC), summing to 86 s.", "r²SCAN+rVV10 single point, 17 runs (spin-polarised): from 11 s (24 atoms, 12 k-points, light settings) to 75 s (24 atoms, 36 k-points, light settings) on 16 vCPUs, summing to 10 min.", "r²SCAN+rVV10 relaxation, 2 runs (12 atoms, 36 k-points, spin-polarised): 23 s (2 steps) and 2.1 min (14 steps) on 16 vCPUs (AMD EPYC).", "r²SCAN+rVV10 single point with band energies, 3 runs (12 atoms, spin-polarised): from 32 s (24 k-points, bands at 16 k-points) to 64 s (144 k-points, bands at 100 k-points) on 16 vCPUs (Intel Xeon), summing to 2.4 min.", "r²SCAN+rVV10+SOC single point with band energies, 2 runs (12 atoms, 24 k-points): 2.0 min (bands at 16 k-points) and 5.8 min (with a search for the band edges over many further k-points) on 16 vCPUs (Intel Xeon).", "r²SCAN+rVV10+SOC single point with band energies, 2 runs (12 atoms, 24 k-points): 3.3 min (bands at 16 k-points) and 17 min (with a search for the band edges over many further k-points) on 4 vCPUs (Intel Xeon).", "Together these used 7.5 vCPU-hours."]}}